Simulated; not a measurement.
{"formula": "ErNi3Al9", "space_group": "R32", "property": "relaxed structure and formation energy", "method": {"name": "r²SCAN", "program": "our DFT code", "known_error": "On compounds of trivalent lanthanides with 4f in the core in our tests, it missed measured volumes by 1.5% and five formation enthalpies by 0.1 eV per atom on average. Its competing phases and elements may have used one too. Put on one zero, their energies agreed within 0.13 meV per atom in nine of ten, but about one magnetic run in fifty ended in another state."}, "notes": ["A learned potential took the relaxation's first steps, and DFT finished it. No distortion of lower symmetry was looked for, except any that an order of spins or orbitals brings, so the crystal may be unstable against one.", "The hull is built from a list of measured and predicted phases of these elements, in the same method. Most of those were relaxed by a learned potential and then loosely by DFT, which in a few left the potential's cell as it was.", "The states at the Fermi level are averaged over about 0.1 eV.", "A label such as Al1 counts that element's sites, in the structure's order.", "The formation energy is relative to hcp Er (taken without spin, though weak 5d moments would lower it by about 20 meV per atom), ferromagnetic fcc Ni and fcc Al.", "Our list of phases has no other structure of this formula, so none was compared.", "Er is calculated as trivalent, with its 4f electrons held in the core, so their moment and levels are left out. Its PAW file is pslibrary's, regenerated with an added f projector that was set by agreement with VASP.", "Holding 4f in the core leaves false steps in formation energy from one lanthanide to the next. The energy above the hull mostly cancels these steps. A frozen 4f shell overstates the lanthanides' contraction. In our r²SCAN tests against measured cells, insulators' volumes were typically 2% too large with Pr or Nd and 1 to 2% too small with Dy to Tm, against 0.5% too large with Y, La or Lu."], "structure": {"cell": {"a": 7.23, "c": 27.18}, "sites": [["Er", "6c", 0, 0, 0.1668], ["Ni", "18f", 0, 0.34, 0.5817], ["Al", "6c", 0, 0, 0.0522], ["Al", "6c", 0, 0, 0.2815], ["Al", "6c", 0, 0, 0.3873], ["Al", "9d", 0.3342, 0, 0], ["Al", "9e", 0.2091, 0, 0.5], ["Al", "18f", 0, 0.67, 0.4328]], "relaxed_in": "r²SCAN", "before_relaxation": {"source": "a measured one from the Crystallography Open Database", "space_group": "R32", "cell": {"a": 7.272, "c": 27.346}, "sites": [["Er", "6c", 0, 0, 0.1669], ["Ni", "18f", 0.0002, 0.3397, 0.5814], ["Al", "6c", 0, 0, 0.0521], ["Al", "6c", 0, 0, 0.2818], ["Al", "6c", 0, 0, 0.3871], ["Al", "9d", 0.3333, 0, 0], ["Al", "9e", 0.2097, 0, 0.5], ["Al", "18f", 0.0005, 0.6689, 0.433]]}}, "values": {"formation_energy_eV_per_atom": -0.555, "energy_above_hull_meV_per_atom": 0, "band_gap_eV": 0.0, "states_at_fermi_level_per_eV_per_atom": 0.17, "unenhanced_sommerfeld_coefficient_mJ_per_K2_per_mol_of_atoms": 0.41, "density_g_per_cm3": 4.75, "volume_Å3_per_atom": 15.77, "magnetic_order_without_4f_moments": "none", "dimensions_of_bonding": 3, "is_polar": false, "nearest_neighbours_Å": {"Ni–Al": 2.31, "Er–Al": 2.96}, "neighbours": {"Er": "11 Al at 2.96 to 3.12 Å and 6 Ni at 3.26 Å", "Ni": "8 Al at 2.31 to 2.60 Å and 2 Er at 3.26 Å", "Al1 and Al2": "3 Ni at 2.55 Å, 7 Al at 2.74 to 2.88 Å and 1 Er at 3.12 Å", "Al3": "3 Ni at 2.60 Å and 7 Al (3 at 2.69, 3 at 2.82 and 1 at 2.88 Å)", "Al4": "2 Ni at 2.31 Å (178° apart) and 6 Al (2 at 2.79, 2 at 2.80 and 2 at 2.82 Å)", "Al5": "2 Ni at 2.41 Å, 6 Al (2 at 2.62 and 4 at 2.78 Å) and 2 Er at 2.96 Å", "Al6": "3 Ni (1 at 2.42 and 2 at 2.45 Å), 5 Al at 2.69 to 2.78 Å and 2 Er at 3.03 and 3.04 Å"}, "lowest_mixture_of_other_formulas": [{"formula": "Er4Ni6Al23", "space_group": "C2/m", "share_of_atoms": 0.635, "formation_energy_eV_per_atom": -0.539, "structure_is_by_analogy": true}, {"formula": "NiAl3", "space_group": "Pnma", "share_of_atoms": 0.205, "formation_energy_eV_per_atom": -0.412, "structure_is_from": "the Materials Project"}, {"formula": "Ni2Al3", "space_group": "P-3m1", "share_of_atoms": 0.16, "formation_energy_eV_per_atom": -0.64, "structure_is_from": "the Materials Project"}], "energy_above_that_mixture_meV_per_atom": -26}, "measured": ["Measured at an unlisted temperature: a = 7.272 Å and c = 27.346 Å (Gladyshevskii et al., Acta Crystallographica B, 1993; COD 2100946). The relaxed volume is 1.8% smaller. In the measured cell, the relaxed fractional coordinates put every atom within 0.02 Å of its measured place.", "Measured: volume 16.05 Å³/atom (diffraction)."], "notes_on_the_results": {"notes": ["The relaxed crystal is itself among the listed phases, one from the Materials Project, and the Materials Project or the COD lists a sample in its space group.", "No lower state came from starting with parallel spins."]}, "run_times": {"relaxation_and_ground_state": ["The learned potential PET-OMat, first guess at the structure, which DFT may not use (26 atoms): 11 s on 4 vCPUs (AMD EPYC).", "Our DFT code, r²SCAN single point, 2 runs (26 atoms): 26 s (108 k-points, light settings) and 38 s (25 k-points, spin-polarised) on 4 vCPUs (AMD EPYC).", "Our DFT code, r²SCAN single point, 3 runs (26 atoms): from 14 s (108 k-points, spin-polarised, light settings) to 23 s (245 k-points) on 16 vCPUs (AMD EPYC), summing to 52 s.", "Our DFT code, r²SCAN relaxation, 2 runs (26 atoms): 13 s (108 k-points, 4 steps) and 32 s (245 k-points, 3 steps) on 16 vCPUs (AMD EPYC).", "Our DFT code, r²SCAN single point with band energies (26 atoms, 196 k-points, bands at 90 k-points): 46 s on 16 vCPUs (AMD EPYC).", "Together these used 43 vCPU-minutes."]}}